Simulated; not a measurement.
{"formula": "Nb5N6", "space_group": "P6_3/mcm", "property": "barrier to an atom's migration", "of": {"atom": "N", "mechanism": "vacancy", "path": "the easiest"}, "method": {"name": "r²SCAN in a supercell, on paths from nudged elastic bands in the learned potential PET-MAD", "program": "The DFT code, with UPET 0.3.1 and ASE 3.30 for the paths"}, "notes": ["The barrier is the least energy, above the lowest form of one isolated vacancy, at which the hops that were found join into an endless path. The energy to make the vacancy, its binding to other defects, and zero-point motion are left out.", "The supercell has 66 atoms and repeats every 9.0 Å, with the crystal's lattice held. The vacancy is neutral, since the crystal is a metal.", "The potential's own figures and the size corrections come from structures that the learned potential PET-MAD relaxed and DFT didn't. The potential was trained on r²SCAN.", "Each energy has its own size correction, for the strain between the defect and its periodic copies, which the potential finds in a cell of 198 atoms.", "The search follows a limited number of forms and hops, and can miss a lower path.", "Fixed settings of the search for hops, unless a run says otherwise: BFGS relaxes the defect's forms to 0.015 eV/Å or for 150 steps, whichever comes first. Each hop is first relaxed halfway along, in up to 5 of the roomiest ways past the atoms in between. Only hops that may bear on a barrier, and a few more, get a band, by one of those ways. Another way gets one only if its middle lies below that band's top, so a lower way can be missed. A band starts with 5 to 9 images between its ends, and has springs of 1 eV/Å² and the improved tangent. FIRE moves it to 0.3 eV/Å or for 25 steps, and then, with its top image climbing and looser limits for the others, to 0.04 eV/Å or for 80 steps. A band that passes a resting place is split there. A top image that hasn't settled is then moved on its own, by BFGS. A hop is given up if its ends relax to other places, if over 0.12 eV/Å is left on its top image, or if an atom jumps over 2.2 Å between images. In a larger cell BFGS relaxes each form and saddle to 0.01 eV/Å or for 110 steps, with a saddle kept from moving along its band. Any band still running 120 minutes into the search is stopped, and so is any relaxation at 180 minutes.", "Fixed settings of DFT's correction of a hop: it takes up to 10 quasi-Newton steps, which start from the potential's force constants and move no atom over 0.2 Å. They end once the next is predicted to change the energy by under 0.02 eV, or 0.06 after the last that is allowed, and that change is added. A saddle whose first forces reach 0.15 eV/Å (rms) is also tested by a step off it, if any step is left."], "caution": "Some of these results are doubtful; see the notes after them.", "structure": {"cell": {"a": 5.21, "c": 10.405}, "sites": [["Nb", "4d", "1/3", "2/3", 0], ["Nb", "6g", 0.3244, 0, 0.25], ["N", "12k", 0.3414, 0, 0.6221]], "relaxed_in": "r²SCAN", "starting_structure": "a measured one from the Crystallography Open Database"}, "values": {"barrier_eV": 3.44, "path_crosses_the_crystal": "in the ab plane", "hops_calculated_in_DFT": [{"between": "two N sites", "length_Å": 3.1, "direction": "in the ac plane", "saddle_above_the_lowest_form_eV": 2.44}, {"between": "two N sites", "length_Å": 3.03, "direction": "in the bc plane", "saddle_above_the_lowest_form_eV": 3.44}, {"between": "two N sites", "length_Å": 2.97, "direction": "along ⟨1 −1 0⟩", "saddle_above_the_lowest_form_eV": 3.57}, {"between": "two N sites", "length_Å": 2.66, "direction": "along c", "saddle_above_the_lowest_form_eV": 4.16}], "neighbours_of_the_moving_atom": {"at_the_limiting_saddle": "2 Nb at 1.85 Å, 2 more Nb at 2.67 Å and 4 N at 2.70 Å", "nearest_other_atom_there": "N at 3.44 Å", "nearest_Nb_there_had_they_not_moved": "1.50 Å", "nearest_Nb_when_it_is_on_its_lattice_site": "5 at 2.14 to 2.19 Å"}, "size_correction_in_the_barrier_eV": -0.07, "by_the_learned_potential_alone": {"barrier_eV": 3.15, "energies_along_the_limiting_hop_without_size_correction_eV": [0.01, 1.01, 2.43, 3.22, 2.53, 1.08, 0.02], "limiting_hop_bows_by_Å": 0.0}}, "ground_state": {"method": "r²SCAN", "program": "dft", "energy_above_hull_meV_per_atom": 0, "magnetic_order": "none"}, "notes_on_the_results": {"notes": ["On the potential's vacancy and saddle, r²SCAN found forces of 0.25 eV/Å (rms). Relaxing them in r²SCAN moved atoms by up to 0.11 Å. That took 2 steps for the vacancy and 2 steps for the saddle.", "Of 9 candidate hops, the potential has a finished band for 5. With no correction for the cell's size, it has the limiting hop's top at 3.22 eV. The lowest hop that this calculation left to the potential is one of 3.08 Å along ⟨1 −1 0⟩, with its top at 3.23 eV.", "Joining hops into one network in all three directions takes 4.16 eV, by a calculation that rests partly on structures which only the potential relaxed.", "The potential's own barrier is rough, as any over 3 eV is, since a potential learns few cells that are so squeezed.", "In the supercell the potential has 3.22 eV for the saddle that limits its own easiest path, and on the same structures, with no atom moved, a second potential, PET-OMat, has 3.37 eV."]}, "run_times": {"this_property": ["The learned potential PET-MAD, relaxations and nudged elastic bands for a vacancy's hops, then single points of the smaller cell in PET-OMat (65 atoms, at least 5 paths, minima and saddles relaxed again with 197 atoms): 4.5 min on 16 vCPUs (Intel Xeon).", "The learned potential PET-MAD, finite-difference Hessian to precondition DFT's steps, 5 runs (65 atoms): 44 to 56 s each on 4 vCPUs (AMD EPYC), summing to 4.3 min.", "r²SCAN single point, 22 runs (65 atoms, 100 k-points): 55 s to 3.5 min each on 16 vCPUs (AMD EPYC), summing to 42 min.", "Together these used 13 vCPU-hours."]}}